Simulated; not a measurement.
{"formula": "Hf10Ga6C", "space_group": "P-31m", "property": "relaxed structure and formation energy", "method": {"name": "r²SCAN", "program": "dft", "known_error": "On alloys and other crystals with few anions or none in our tests, it missed measured formation enthalpies by 0.05 eV per atom and volumes by 1.5% on average. Its competing phases and elements may have used any of our builds. Put on one zero, their energies agreed within 0.13 meV per atom in nine of ten, but about one magnetic run in fifty ended in another state."}, "notes": ["A learned potential took the relaxation's first steps, and DFT finished it. No distortion of lower symmetry was looked for, except any that an order of spins or orbitals brings, so the crystal may be unstable against one.", "The values with spin–orbit coupling rest on a further run, with no atom moved. All the others leave it out.", "The hull is built from a list of measured and predicted phases of these elements, in the same method. Most of those were relaxed by a learned potential and then loosely by DFT, which in a few left the potential's cell as it was.", "In our tests the cohesive energies of 22 transition metals missed by 0.4 eV per atom on average, and a compound carries its elements' errors in proportion.", "The states at the Fermi level are averaged over about 0.1 eV.", "A label such as Hf1 counts that element's sites, in the structure's order.", "Our list of phases has no other structure of this formula, so none was compared."], "values": {"formation_energy_eV_per_atom": -0.62, "energy_above_hull_meV_per_atom": 0, "cohesive_energy_eV_per_atom": 5.81, "band_gap_eV": 0.0, "states_at_fermi_level_per_eV_per_atom": 0.63, "unenhanced_sommerfeld_coefficient_mJ_per_K2_per_mol_of_atoms": 1.47, "density_g_per_cm3": 11.77, "volume_Å3_per_atom": 18.39, "magnetic_order": "none", "formation_energy_with_spin_orbit_eV_per_atom": -0.621, "band_gap_with_spin_orbit_eV": 0.0, "states_at_fermi_level_with_spin_orbit_per_eV_per_atom": 0.63, "dimensions_of_bonding": 3, "is_polar": false, "nearest_neighbours_Å": {"Hf–C": 2.31, "Hf–Ga": 2.76}, "neighbours": {"Hf1": "6 Ga at 2.83 Å and 8 Hf (2 at 2.84 and 6 at 3.41 Å)", "Hf2": "6 Ga at 2.82 Å and 8 Hf (2 at 2.84 and 6 at 3.46 Å)", "Hf3": "1 C at 2.31 Å, 5 Ga at 2.76 to 3.17 Å and 10 Hf at 3.23 to 3.51 Å", "Ga": "9 Hf at 2.76 to 3.17 Å and 2 Ga at 3.25 and 3.31 Å", "C": "6 Hf at 2.31 Å [CHf₆ octahedron]"}, "lowest_mixture_of_other_formulas": [{"formula": "Hf5Ga3", "space_group": "P6_3/mcm", "share_of_atoms": 0.471, "formation_energy_eV_per_atom": -0.513, "structure_is_from": "the Materials Project"}, {"formula": "Hf3GaC", "space_group": "Cmcm", "share_of_atoms": 0.294, "formation_energy_eV_per_atom": -0.771, "structure_is_from": "Alexandria"}, {"formula": "HfGa", "space_group": "I4_1/amd", "share_of_atoms": 0.235, "formation_energy_eV_per_atom": -0.604, "structure_is_by_analogy": true}], "energy_above_that_mixture_meV_per_atom": -10}, "structure": {"cell": {"a": 7.965, "c": 5.689}, "sites": [["Hf", "2c", "1/3", "2/3", 0], ["Hf", "2d", "1/3", "2/3", 0.5], ["Hf", "6k", 0.2344, 0, 0.2391], ["Ga", "6k", 0.3974, 0, 0.7469], ["C", "1a", 0, 0, 0]], "relaxed_in": "r²SCAN", "before_relaxation": {"source": "a guess, made by putting other elements into another crystal's structure, and relaxing or resizing it with learned potentials", "space_group": "P-31m", "cell": {"a": 8.005, "c": 5.665}, "sites": [["Hf", "2c", "1/3", "2/3", 0], ["Hf", "2d", "1/3", "2/3", 0.5], ["Hf", "6k", 0.2332, 0, 0.2411], ["Ga", "6k", 0.3976, 0, 0.7482], ["C", "1a", 0, 0, 0]]}}, "notes_on_the_results": {"notes": ["The formation energy is relative to hcp Hf, α-Ga and graphite.", "The HfGa in the mixture lies 29 meV per atom below a measured form, which is in space group Pbcm (COD 1522450).", "The relaxed crystal is itself among the listed phases, one built by analogy with a form of V₁₀Ga₆C.", "No lower state came from starting with parallel or opposed spins."]}, "run_times": {"relaxation_and_ground_state": ["The learned potential PET-MAD, first guess at the structure, which DFT may not use (17 atoms): 11 s on 4 vCPUs (AMD EPYC).", "r²SCAN single point, 3 runs (17 atoms): from 19 s (150 k-points, light settings) to 30 s (36 k-points, spin-polarised) on 4 vCPUs (AMD EPYC), summing to 71 s.", "r²SCAN single point, 9 runs: from 15 s (17 atoms, 150 k-points, spin-polarised, light settings) to 88 s (34 atoms, 96 k-points, spin-polarised, light settings) on 16 vCPUs (AMD EPYC), summing to 4.6 min.", "r²SCAN relaxation, 2 runs (17 atoms): 14 s (175 k-points, 5 steps) and 24 s (324 k-points, 4 steps) on 16 vCPUs (AMD EPYC).", "r²SCAN single point with band energies (17 atoms, 175 k-points, bands at 95 k-points): 23 s on 16 vCPUs (AMD EPYC).", "r²SCAN single point with density of states (17 atoms, 80 k-points, 640-point k-mesh for the density of states): 19 s on 16 vCPUs (AMD EPYC).", "r²SCAN+SOC single point with density of states (17 atoms, 80 k-points, 640-point k-mesh for the density of states): 73 s on 16 vCPUs (AMD EPYC).", "Together these used 2.0 vCPU-hours."]}}